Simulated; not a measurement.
{"formula": "LuFe2O4", "space_group": "R-3m", "property": "relaxed structure and ground state", "method": {"name": "r²SCAN+rVV10", "program": "dft", "in_general": "The crystal is relaxed with density functional theory in a plane-wave PAW code, using r²SCAN+rVV10, with spin. That is r²SCAN, a meta-GGA functional, with the nonlocal rVV10 term for dispersion forces. DFT starts from a learned potential's guess (PET-MAD or PET-OMat) where that lies near the starting structure, and from the starting structure too where the guess goes far. A few collinear magnetic orders are tried wherever a moment survives, and the relaxation keeps the starting symmetry unless such an order lowers it. All this is at 0 K, for perfectly ordered crystals, without zero-point energy, spin–orbit coupling or a Hubbard U.", "caveats": ["In our tests, without rVV10, r²SCAN made most magnetic metals' net moments too large, a few by over half. A weak moment can be several times too large, and even a large one may not be real.", "The ground state's runs didn't search the filling of the open d or f shell, so a state of lower energy, perhaps with a gap, may have been missed."]}, "notes": ["In our tests, without rVV10, r²SCAN made most magnetic metals' net moments too large, a few by over half. A weak moment can be several times too large, and even a large one may not be real."], "caution": "Some of these results are doubtful; see the notes after them.", "structure": {"cell": {"a": 3.411, "c": 24.845}, "sites": [["Lu", "3a", 0, 0, 0], ["Fe", "6c", 0, 0, 0.2126], ["O", "6c", 0, 0, 0.127], ["O", "6c", 0, 0, 0.2916]], "relaxed_in": "r²SCAN+rVV10", "starting_structure": "a calculated one from the Materials Project", "before_relaxation": {"space_group": "R-3m", "cell": {"a": 3.471, "c": 25.368}, "sites": [["Lu", "3a", 0, 0, 0], ["Fe", "6c", 0, 0, 0.2143], ["O", "6c", 0, 0, 0.1284], ["O", "6c", 0, 0, 0.293]]}}, "values": {"volume_Å3_per_atom": 11.92, "density_g_per_cm3": 6.98, "formation_energy_eV_per_atom": -2.395, "cohesive_energy_eV_per_atom": 6.08, "band_gap_eV": 0.0, "magnetic_order": "antiferromagnetic", "net_spin_moment_μB_per_formula_unit": 0.0, "largest_atomic_spin_moment_μB": 3.54}, "notes_on_the_results": {"notes": ["Relaxed LuFe₂O₄: space group R-3m, 7 atoms in the primitive cell, 11.92 Å³ per atom, 6.98 g/cm³", "Neighbours: Lu has 6 O at 2.23 Å [LuO₆ octahedron, angles 80 to 100°]. Fe has 5 O (1 at 1.96, 3 at 1.98 and 1 at 2.13 Å) [FeO₅ trigonal bipyramid]. O1 has 4 Fe (3 at 1.98 and 1 at 2.13 Å). O2 has 1 Fe at 1.96 Å and 3 Lu at 2.23 Å. The shortest Fe–Fe distance is 3.02 Å, Lu–Lu 3.41 Å and Lu–Fe 3.59 Å.", "Formation energy: −2.395 eV per atom, from hcp Lu (space group P6_3/mmc, ferromagnetic in r²SCAN+rVV10, unlike the real metal; the moments lower it by about 25 meV per atom), ferromagnetic bcc Fe (space group Im-3m) and O₂ molecules.", "Magnetism: undecided, since the states that were compared may fill their orbitals differently. The results here are for the one that ends lowest, which is antiferromagnetic, with no net moment. Spins are opposed in 1/3 of the Fe–Fe pairs at 3.02 Å and in 2/3 at 3.41 Å. The spins form alternating (012) layers, 2.9 Å apart. The moments within atomic spheres, whose radii are about 0.4 of each atom's shortest bond and so grow with it, are Fe ±3.54, O1 ±0.15, O2 ±0.09 μB.", "This is the lowest state found from 12 collinear starts. On the structure relaxed from parallel spins, rougher runs with fewer k-points give the states these energies in meV per Fe, by the share of Fe–Fe pairs that are opposed: 1/3 at 3.03 Å, 2/3 at 4.57 Å and 2/3 at 6.29 Å, −59; 1/3 at 3.03 Å, 2/3 at 4.57 Å and 1/3 at 6.29 Å, −59; this order (1/3 at 3.03 Å, all at 4.57 Å and 1/3 at 6.29 Å), −55; 1/3 at 3.03 Å, all at 4.57 Å and 2/3 at 6.29 Å, −55; parallel, 0; all at 3.03 Å, all at 4.57 Å and all at 6.29 Å, +58. With each relaxed and with the full k-points, this state lies 76 meV per Fe below parallel spins. The order that is lowest in the list ends 0.2 meV per Fe above this one. The list leaves out further states, from −23 up.", "This order drops a symmetry axis through the Fe ions, whose partly filled d level can then take a filling of its orbitals that parallel spins may have missed. So its difference from parallel spins may not be a coupling of the spins and isn't counted as one, and the order is in doubt.", "This order strains the crystal by up to 0.9% and shifts atoms by up to 0.08 Å, which is averaged out in the structure above.", "Band gap (r²SCAN+rVV10): none, as the valence and conduction bands overlap, by at least 0.11 eV. The density of states at the Fermi level, averaged over about 0.1 eV, is 0.14 per eV per atom."], "on_the_method": {"caveats": ["This order drops a symmetry axis through the Fe ions, whose partly filled d level can then take a filling of its orbitals that parallel spins may have missed. So its difference from parallel spins may not be a coupling of the spins and isn't counted as one, and the order is in doubt."]}}, "run_times": {"this_calculation": ["r²SCAN+rVV10 single point, 7 runs: from 6 s (7 atoms, 121 k-points, spin-polarised) to 14 s (7 atoms, 512 k-points, spin-polarised, light settings) on 4 vCPUs, summing to 72 s.", "r²SCAN+rVV10 single point, 12 runs (spin-polarised): from 4 s (14 atoms, 196 k-points, light settings) to 49 s (28 atoms, 392 k-points) on 16 vCPUs (AMD EPYC), summing to 2.6 min.", "r²SCAN+rVV10 relaxation, 4 runs (spin-polarised): from 7 s (7 atoms, 578 k-points, 6 steps) to 18 s (14 atoms, 135 k-points, 7 steps) on 16 vCPUs (AMD EPYC), summing to 52 s.", "r²SCAN+rVV10 single point, 2 runs (spin-polarised, light settings): 44 s (7 atoms, 338 k-points) and 48 s (14 atoms, 169 k-points) on 4 vCPUs (Intel Xeon).", "r²SCAN+rVV10 single point with band energies, 2 runs (14 atoms, 784 k-points, spin-polarised): 15 s (bands at 35 k-points) and 33 s (bands at 362 k-points) on 16 vCPUs (AMD EPYC).", "Together these used 79 vCPU-minutes."]}}